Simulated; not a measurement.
{"formula": "HfMo2O8", "space_group": "P-31c", "property": "point defect", "of": {"defect": "N on O's site", "site": ["O", "12i", 0.0514, 0.3643, 0.8001]}, "method": {"name": "r²SCAN+rVV10 supercell at one k-point, searched from several starting structures in PBEsol, corrected for its size, and set against HSE06's band edges", "program": "VASP 6.6.1, with our DFT code for the band edges and the permittivity, and pydefect 0.10.1 for the correction", "known_error": "Twenty-four acceptors' levels were 0.26 eV from measured ones on average, and mostly too deep; formation energies were 0.5 eV off for Schottky and Frenkel pairs, nearly all in halides, and a like calculation of neutral oxygen vacancies was 0.8 eV off."}, "notes": ["Charges from +3 to −1 were calculated, in a supercell of 66 atoms whose images lie 10.1 Å apart. There, at one mean-value k-point, away from Γ, VASP relaxed 18 defect structures with PBEsol, and then, with r²SCAN+rVV10, the best at each charge that the defect held. A relaxation stops, often at its first step in the second functional, once it is predicted to gain under 4 meV more in the first or 8 meV in the second, and that gain is counted. One that runs out of steps may have up to 50 meV left. The size correction (after Kumagai and Oba) uses a static permittivity of 7.2 to 13.3 by axis. Of three sites it is on the one that is lowest at a charge of −1, by 0.02 and 0.03 eV in PBEsol. Its other charges were started only there, and on another site its levels may differ. Of the four sites that O has, only three were calculated.", "Only the nearest neighbours are listed, so longer bonds may be left out.", "The remaining notes are on the crystal's structure and ground state.", "A real form can lie above another if it is made at high pressure or temperature. DFT can also misrank two forms, as r²SCAN puts rutile above anatase, and hcp Co above bcc.", "In a wide-gap oxide of Ti, V, Nb, Ta, Mo or W, the gap in r²SCAN+rVV10 is typically 0 to 15% below the measured edge of absorption, by our tests."], "caution": "Some of these results are doubtful; see the notes after them.", "values": {"stable_charges": null, "transition_levels": null, "formation_energy_with_fermi_level_at_valence_band_top_eV": null, "formation_energy_with_fermi_level_in_mid_gap_eV": null}, "structure": {"cell": {"a": 10.069, "c": 11.401}, "sites": [["Hf", "2b", 0, 0, 0], ["Hf", "4f", "1/3", "2/3", 0.0296], ["Mo", "12i", 0.0166, 0.3429, 0.6529], ["O", "12i", 0.0052, 0.1693, 0.1047], ["O", "12i", 0.0514, 0.3643, 0.8001], ["O", "12i", 0.1634, 0.4966, 0.1307], ["O", "12i", 0.1618, 0.5008, 0.5721]], "relaxed_in": "r²SCAN+rVV10", "starting_structure": "a calculated one from the Materials Project"}, "ground_state": {"method": "r²SCAN+rVV10", "program": "our DFT code", "energy_above_hull_meV_per_atom": 22, "magnetic_order": "none"}, "notes_on_the_results": {"notes": ["The band edges are HSE06's, by our DFT code, 4.7 eV apart. Aligned by the mean electrostatic potential, HSE06's valence-band top lies 0.67 eV below r²SCAN+rVV10's, and its conduction-band bottom 0.38 eV above r²SCAN+rVV10's, whose gap is 3.62 eV with the supercell's settings. These values leave out spin–orbit coupling, which narrows the ground state's gap by 0.07 eV. Unless it is said below, a deep level stays put while those edges move, so its depth changes by that edge's shift.", "The defect's levels aren't settled, since at a charge of +3 the whole cell rearranged. Started from the same rearrangement, the perfect supercell gains nothing that matters in PBEsol, so the rearrangement is the defect's own, and reaches too far for this cell.", "The study goes on without counting those runs of the defect, so none of the numbers below is settled. As the Fermi level rises through the gap, the defect's charge goes from +3 to +2, then +1, then −1. (+3/+2) lies 1.06 eV above the valence-band top and 3.61 eV below the conduction-band bottom. (+2/+1) lies 2.05 eV above the valence-band top and 2.62 eV below the conduction-band bottom. (+1/−1) lies 2.32 eV above the valence-band top and 2.35 eV below the conduction-band bottom. It takes more than one electron at once (negative U), and there the charge 0 lies 0.13 eV higher with its hole self-trapped (and its self-interaction taken out). A missing state could only deepen the acceptor level.", "At a charge of −1, it has 1 Mo at 1.70 Å, where O had 1 Mo at 1.71 Å, and lies 0.4 Å off the site. At a charge of +1, it has 1 O at 1.48 Å and 1 Mo at 1.87 Å, where O had 1 Mo at 1.71 Å, and lies 1.1 Å off the site. At a charge of +2, with one unpaired electron and 90% of the atoms' spin on one N and one O, it has 1 O at 1.34 Å, where O had 1 Mo at 1.71 Å (of which 1 Mo is now 2.00 Å away), and lies 0.6 Å off the site, and one O atom has moved 1.0 Å towards the defect's site. At a charge of +3, it has 1 O at 1.23 Å, where O had 1 Mo at 1.71 Å (of which 1 Mo is now 2.11 Å away), and lies 0.7 Å off the site, and one O atom has moved 1.0 Å towards the defect's site.", "Formation energy, not settled: 4.10 eV with the Fermi level in mid-gap (−1.31 eV at the valence-band top and 1.77 eV at the conduction-band bottom), under the conditions of growth that favour the defect most, with chemical potentials, counted from the elements at 0 K, of −1.03 eV for N and −1.66 eV for O, in equilibrium with N₂ gas at 1000 K and 1 bar, solid MoO₃ and solid Mo₈O₂₃ from the Materials Project. Where the energy is below zero, the defect would form until it had moved the Fermi level. These energies put the crystal 19 meV per atom above its competing phases of other formulas, which is within the functional's error, so it is taken as level with them, which narrows the chemical potentials' range or fixes them.", "At a charge of 0 the defect can capture an electron from the conduction-band bottom, which frees 2.47 eV. Its luminescence isn't settled, since its levels aren't, so these numbers are only for information. The atoms then move, by 2.8 amu^½ Å in mass-weighted distance, and give 1.02 eV to phonons, so the emission peaks at 1.45 eV. Of that relaxation, 0.37 eV is the correction for the cell's size, mostly for the ions' polarisation beyond it. The motion and its forces are only those within the cell. By the forces that set off that motion, the phonons' mean energy is 88 meV, and so the Huang–Rhys factor is 12. That makes the band 0.71 eV wide at half its height in the cold, and 0.73 eV at 300 K. The two states' parabolas cross 0.51 eV up, which is the classical barrier to capture without light. Any error in HSE06's gap passes into these energies. This capture is at the level (0/−1), 2.19 eV above the valence-band top and 2.47 eV below the conduction-band bottom. That isn't among the levels above, since the state at a charge of 0 misses being stable by 0.13 eV where it comes nearest. In that state the hole traps itself. 48% of its orbital is on one N, with 20% on one Mo and 22% in all on two O nearby. The N's 2 bonds to Mo, of 1.70 to 2.32 Å, lengthen by between 0.09 and 0.22 Å.", "At a charge of +3 at least one starting structure didn't settle, or rearranged the whole cell, and is left out.", "These further numbers aren't settled. Another state at a charge of +3 isn't counted, since the whole cell rearranged. If it is counted, then by r²SCAN+rVV10's own states, at +3, +2, +1, 0 and −1, without the trapped one, (+3/+2) lies 1.68 eV above the valence-band top.", "The remaining notes are on the crystal's structure and ground state.", "The crystal lies 22 meV per atom above another structure of this formula, one from the Materials Project in space group C2/c."]}, "run_times": {"this_property": ["Our DFT code, r²SCAN single point (66 atoms, 12 k-points): 25 s on 4 vCPUs (AMD EPYC).", "Our DFT code, r²SCAN single point (66 atoms, 4×4×4 k-mesh): 26 s on 16 vCPUs (AMD EPYC).", "Our DFT code, r²SCAN single point with band energies, 3 runs (66 atoms): from 20 s (12 k-points, bands at 10 k-points) to 33 s (12 k-points, bands at 13 k-points) on 16 vCPUs (AMD EPYC), summing to 75 s.", "Our DFT code, HSE06 single point with band energies (66 atoms, 2×2×2 k-mesh, bands at 1 k-point): 5.0 min on 32 vCPUs (AMD EPYC).", "Our DFT code, r²SCAN DFPT Γ-point phonons, permittivity and Born charges with their ground state (66 atoms, 12 k-points, further k-points of its own for the field's response): 7.9 min on 16 vCPUs (AMD EPYC).", "pydefect, finite-size charge corrections, 25 runs: 2 to 4 s each on 4 vCPUs (AMD EPYC), summing to 70 s.", "Its runs, timed or not, include those on the perfect crystal, and any on an element, but not those behind its hull of competing phases."]}}